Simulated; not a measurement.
{"formula": "Sr2ZnNi2(PO4)4", "space_group": "P1", "property": "effective masses", "method": {"name": "r²SCAN+U without spin–orbit coupling or phonons, as the bare bands' conductivity masses, averaged over each edge's carriers at 300 K", "program": "The DFT code and BoltzTraP2 26.3.1"}, "notes": ["A carrier's mass is the harmonic mean over directions.", "The distance to the next band is the least at one k-point, among the states within 0.1 eV of the edge.", "A density-of-states mass is that of one band with both spins which would hold as many carriers.", "The moments are held in their order, which a real crystal may have lost at 300 K. Another order, even of nearly the same energy, can halve or double a heavy mass.", "These masses can depend strongly on the U, and with the same U two codes differed by a quarter in one of our tests. Real carriers in such a crystal may hop as small polarons, which are left out.", "Coordinates of k are in the reciprocal axes of the conventional cell.", "The remaining notes are on the crystal's structure and ground state.", "In our tests on oxides, the gap in r²SCAN with a U missed measured ones by 0.5 eV on average, and was about as often too wide as too narrow.", "r²SCAN+U can choose the wrong magnetic order, or give one to a crystal that really has none."], "caution": "Some of these results are doubtful; see the notes after them.", "values": {"electron_mass_mₑ": 9.7, "electron_masses_by_direction_mₑ": {"at 17° from [11−1]": 6.4, "at 15° from [1−10]": 12, "at 13° from [111]": 14}, "electron_density_of_states_mass_mₑ": 4.2, "effective_density_of_conduction_states_at_300_K_per_cm3": 2.2e+20, "conduction_bottom_at": "zone-boundary point k = (0.5, 0, 0)", "distance_to_the_next_conduction_band_of_its_spin_eV": 0.09, "distance_to_the_conduction_bottom_of_the_other_spin_eV": 2.27, "hole_mass_mₑ": 12, "hole_masses_by_direction_mₑ": {"at 3° from a": 6.7, "at 20° from b": 12, "at 17° from the normal to the ab plane": 44}, "hole_density_of_states_mass_mₑ": 5.6, "effective_density_of_valence_states_at_300_K_per_cm3": 3.3e+20, "valence_top_at": "zone-boundary point k = (0, 0, 0.5)", "distance_to_the_next_valence_band_of_its_spin_eV": 0.21, "distance_to_the_valence_top_of_the_other_spin_eV": 0.12}, "structure": {"cell": {"a": 5.432, "b": 6.932, "c": 9.017, "alpha": 110.42, "beta": 101.4, "gamma": 99.3}, "sites": [["Sr", "1a", 0, 0, 0], ["Sr", "1a", 0.5218, 0.4134, 0.8957], ["Zn", "1a", 0.7513, 0.6895, 0.5511], ["Ni", "1a", 0.1102, 0.3541, 0.3917], ["Ni", "1a", 0.4034, 0.0619, 0.5004], ["P", "1a", 0.1761, 0.6293, 0.1868], ["P", "1a", 0.3444, 0.7808, 0.7078], ["P", "1a", 0.6059, 0.2302, 0.2466], ["P", "1a", 0.9134, 0.1874, 0.6429], ["O", "1a", 0.0343, 0.2138, 0.8176], ["O", "1a", 0.0662, 0.7315, 0.7227], ["O", "1a", 0.1125, 0.4066, 0.1944], ["O", "1a", 0.1437, 0.2605, 0.5744], ["O", "1a", 0.1705, 0.7919, 0.3567], ["O", "1a", 0.3673, 0.6122, 0.5391], ["O", "1a", 0.3787, 0.1557, 0.3101], ["O", "1a", 0.4285, 0.6672, 0.1446], ["O", "1a", 0.4163, 0.0004, 0.7032], ["O", "1a", 0.5009, 0.195, 0.069], ["O", "1a", 0.5424, 0.7583, 0.8413], ["O", "1a", 0.7113, 0.3183, 0.6373], ["O", "1a", 0.7627, 0.957, 0.5241], ["O", "1a", 0.765, 0.4581, 0.365], ["O", "1a", 0.8298, 0.1129, 0.2611], ["O", "1a", 0.9599, 0.6588, 0.0655]], "relaxed_in": "r²SCAN+U (U = 2.4 eV on Ni)", "starting_structure": "a calculated one from the Materials Project"}, "ground_state": {"method": "r²SCAN+U", "program": "dft", "energy_above_hull_meV_per_atom": 92, "magnetic_order": "ferrimagnetic", "kind_of_order_is_decided_in_this_method": false}, "notes_on_the_results": {"notes": ["HSE06 puts the valence top at zone-boundary point k = (0, 0.5, 0), so the holes' masses may differ from these.", "The gap of these bands, 0.27 eV, is well under HSE06's, 1.39, but HSE06 can overstate the gaps of such compounds, so either may be the nearer.", "The real crystal may be a metal, without these band edges.", "The remaining notes are on the crystal's structure and ground state.", "Started from a learned potential's guess instead, DFT relaxes the crystal into another form, with space group P1 and 12.15 Å³ per atom, which is 6 meV per atom lower, and which the energy above the hull doesn't count.", "The magnetic order is undecided, since the lowest states are too close to rank with confidence."], "on_the_method": {"known_error": "We have no test on magnets or on bands as narrow as its electrons' and holes', whose masses depend strongly on the functional and the U, and whose real carriers often hop as small polarons."}}, "run_times": {"this_property": ["r²SCAN+U single point with band energies, 4 runs (25 atoms, 140 k-points, spin-polarised): from 84 s (bands at 101 k-points) to 2.9 min (bands at 320 k-points) on 16 vCPUs, summing to 7.9 min.", "BoltzTraP2, band interpolation and Boltzmann transport (25 atoms, 10 bands, 217 irreducible k-points): 6 s on 4 vCPUs (AMD EPYC).", "Together these used 2.1 vCPU-hours."]}}